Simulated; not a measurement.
{"formula": "RuP3O9", "space_group": "C2/c", "property": "Mössbauer parameters", "of": {"nucleus": "99Ru"}, "method": {"name": "r²SCAN", "program": "dft", "known_error": "In our tests its isomer shifts missed 11 measured ones by 0.06 mm/s on average, of a range of 1.9."}, "notes": ["The parameters are for atoms at rest. Velocities are for the γ ray of 89.4 keV. The coupling is eQVzz, for the excited level's tabulated quadrupole moment Q of +231 mb (Stone, IAEA, INDC(NDS)-0833, 2021).", "The hyperfine field rests on the calculated magnetic order, leaves out its orbital and dipolar parts, which can be as large, and isn't given as a value. In our tests on two oxides, with parallel spins, it was 0.9 and 2.9 times the measured one.", "The isomer shift is against Ru metal, from the density at the nucleus by a straight line that is fitted to the measured shifts of 11 sites. Four of those are complex ions, which we calculated in salts of our own choice. We haven't compared this nucleus's calculated couplings with measured ones.", "The gradients are those of the magnetic state, whose order, uneven filling of the orbitals or slight distortion can give a site a gradient or an asymmetry that the structure's symmetry forbids.", "The gradient at Ru depends on how its open d shell is filled, which spin–orbit coupling, left out here, can change. In our tests on four salts of Fe with nearly degenerate d orbitals, the splittings were mostly 1.6 to 3 times too large.", "The remaining notes are on the crystal's structure and ground state.", "A real form can lie above another if it is made at high pressure or temperature. DFT can also misrank two forms, as r²SCAN puts rutile above anatase, and hcp Co above bcc.", "r²SCAN can choose the wrong magnetic order, or give one to a crystal that really has none."], "caution": "The crystal's structure or ground state is in some doubt; see the notes after the results.", "structure": {"cell": {"a": 13.214, "b": 6.513, "c": 9.399, "beta": 126.77}, "sites": [["Ru", "4c", 0.25, 0.25, 0], ["P", "4e", 0, 0.4512, 0.25], ["P", "8f", 0.1141, 0.0947, 0.1809], ["O", "4a", 0, 0, 0], ["O", "8f", 0.0574, 0.3095, 0.1791], ["O", "8f", 0.0999, 0.4304, 0.9105], ["O", "8f", 0.1358, 0.0244, 0.8333], ["O", "8f", 0.2259, 0.1272, 0.1816]], "relaxed_in": "r²SCAN", "starting_structure": "a calculated one from the Materials Project"}, "values": {"sites": {"Ru": {"isomer_shift_mm_per_s": -0.69, "quadrupole_coupling_mm_per_s": -1.61, "Vzz_1e21_V_per_m2": -20.8, "asymmetry": 0.11, "Vzz_axis": "at 76° to its shortest bond (to O)", "contact_hyperfine_field_T": null}}}, "ground_state": {"method": "r²SCAN", "program": "dft", "energy_above_hull_meV_per_atom": 16, "magnetic_order": "antiferromagnetic"}, "notes_on_the_results": {"notes": ["At Ru the calculation gives a contact hyperfine field of size 22.4 T.", "By Löwdin's projections, Ru's d orbitals hold 6.34 electrons, and dxy + dx²−y² − (dxz + dyz)/2 − dz² is −0.71, with z along the axis of Vzz. These counts move charge from anions to cations, so they compare only between sites with like neighbours, and to about 0.03 electron. A positive imbalance makes Vzz more positive, but uneven p orbitals, which aren't counted, often outweigh it.", "The remaining notes are on the crystal's structure and ground state.", "The crystal lies 16 meV per atom above another structure of this formula, one from the Materials Project in space group P-1.", "Without a U, the gap in r²SCAN of a compound with moments on an open d shell can be several times too narrow.", "The ground state leaves out spin–orbit coupling, which is strong on Ru, and can change or remove the moments, and with them the order and any gap."]}, "run_times": {"this_property": ["r²SCAN single point with electric field gradients (52 atoms, 60 k-points, spin-polarised): 65 s on 16 vCPUs (AMD EPYC).", "r²SCAN single point (52 atoms, 60 k-points, spin-polarised): 62 s on 16 vCPUs (AMD EPYC).", "Together these used 34 vCPU-minutes."]}}